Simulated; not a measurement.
{"material": "I4/m Hf₅Te₄(110) on P6/mmm ThNi₂(10-11)", "family": "joints between two conductors", "design": {"substrate": "ThNi2", "film": "Hf5Te4", "fit": 1}, "method": "One abrupt interface between two stoichiometric slabs in vacuum, at 0 K, with the film strained to the substrate. Indices are on the axes of each space group's standard setting. Each crystal was relaxed beforehand in r²SCAN+rVV10 in VASP. The learned potential PET-MAD ranked its faces and endings, and with D3 chose the arrangement, and but for magnetic metals and some other magnets set the film's thinning and inner displacements and each slab's far face, which DFT holds as they are. r²SCAN+rVV10 in our DFT code (PAW, 480 eV, dipole correction) relaxed up to 6 Å on each side of the interface, and the same atoms of each slab alone, for up to three pairs of endings. The values are those of the pair with the highest work of separation less the cost of its two cuts, which is the potential's less what the bare slabs gain in DFT.", "check_against_measurements": {"summary": "The works were compared with published values for 30 pairs. The 6 pairs of solid elements, whose values rest on estimated surface energies, were 0.27 J/m² off (root mean square), but the 24 of a metal on a carbide, nitride or boride, mostly measured as liquid drops and then raised by 28% (the median by which the solid metals' calculated surface energies exceed their liquids' measured surface tensions), were 1.3 J/m² too high on average, and their differences hardly beat predicting none (1.15 against 1.26 J/m²). The work functions of 41 faces, nearly all of elements, were 0.31 eV off, and 0.11 eV too low on average. Works between other compounds, and the distance, are unchecked. About a fifth of the library was added after this comparison: most of its magnets, ordered alloys and semimetals, every crystal of over 24 atoms, and those with Pr, Nd or a noble gas.", "properties": {"work of separation": {"bar": "missed, with an error in a change of 1.18 J/m², against a bar of 0.45 and 1.44 for predicting no change", "least_change_taken_as_resolved": "1.45 J/m²"}, "contact potential": {"bar": "missed, with an error in a change of 0.41 eV, against a bar of 0.30 and 0.82 for predicting no change", "least_change_taken_as_resolved": "0.45 eV"}}}, "warnings": ["Nothing tests how far the two crystals would react in time, or whether this interface could be grown. Other faces, endings or oxygen contents can give very different values."], "caution": "Some of these results are doubtful; see the notes after them.", "substrate": {"formula": "ThNi2", "space_group": "P6/mmm", "lattice_lengths_A": [4.066, 4.066, 3.759], "face": "(10-11)", "cells_in_the_ending": 1, "outer_planes_before_relaxing": "Ni, Th at 0.4 Å, Ni at 0.9 Å, Ni at 2.6 Å", "on_the_relaxed_bare_face": "each element's outermost atom lies at a depth of 0.0 Å for Ni and 0.0 Å for Th", "bare_work_function_eV": 3.39}, "film": {"formula": "Hf5Te4", "space_group": "I4/m", "lattice_lengths_A": [10.664, 10.664, 3.773], "face": "(110)", "cells_in_the_ending": 1, "outer_planes_before_relaxing": "HfTe, Te at 0.8 Å, Hf at 2.1 Å, Hf at 2.5 Å", "on_the_relaxed_bare_face": "each element's outermost atom lies at a depth of 0.0 Å for Te and 0.5 Å for Hf", "note": "The lattice lengths are the unstrained crystal's, and the bare levels the strained film's.", "bare_work_function_eV": 3.55}, "fit": "5 cells of Hf₅Te₄(110) on 7 of ThNi₂(10-11), with [1-1-1] along [1-10-1], in 146.6 Å² and 195 atoms; the film is strained by +4.7% and −1.6% in the plane and −0.9% along its normal", "values": {"work_of_separation_J_per_m2": 1.71, "shortest_distance_across_A": 2.55, "contact_potential_eV": 0.16}, "standard_errors": {}, "definitions": {"work_of_separation_J_per_m2": "The energy to part the interface into two relaxed slabs, with the film still strained.", "shortest_distance_across_A": "The shortest distance between an atom of the substrate and one of the film.", "contact_potential_eV": "The film's work function less the substrate's, on the bare faces that join."}, "search": ["the learned potential PET-MAD, with D3's dispersion, relaxed 32 placings, and has a work of separation of 1.76 J/m² for this one", "ThNi₂ ends, before relaxing and in one cell of its face, in Ni, Th at 0.4 Å, Ni at 0.9 Å, Ni at 2.6 Å", "Hf₅Te₄ ends, before relaxing and in one cell of its face, in HfTe, Te at 0.8 Å, Hf at 2.1 Å, Hf at 2.5 Å"], "other_endings": [], "bonding": "shortest distance across 2.55 Å (Te–Ni, the film's atom first); contacts within 1.17 times their covalent radii and 0.7 Å of both atoms' shortest: Te–Ni 6.1 per nm² at 2.55–2.91 Å, Hf–Ni 8.9 per nm² at 2.62–3.02 Å, Te–Th 4.1 per nm² at 3.17–3.52 Å, Hf–Th 2.0 per nm² at 3.18–3.26 Å", "structure": {"cell_A": [[6.099, 5.15, 0.0], [-10.164, 15.451, 0.0], [0.0, 0.0, 38.4]], "symbols": "Ni Th Ni Ni Th Ni Ni Th Ni Ni Th Ni Ni Th Ni Ni Th Ni Ni Th Ni Ni Th Ni Ni Th Ni Ni Th Ni Ni Th Ni Ni Th Ni Ni Th Ni Ni Th Ni Ni Th Ni Ni Th Ni Ni Th Ni Ni Th Ni Ni Th Ni Ni Th Ni Ni Th Ni Ni Th Ni Ni Th Ni Ni Th Ni Ni Th Ni Ni Th Ni Ni Th Ni Ni Th Ni Ni Th Ni Ni Th Ni Ni Th Ni Ni Th Ni Ni Th Ni Ni Th Ni Ni Th Ni Te Hf Te Hf Hf Hf Te Hf Te Te Hf Te Hf Hf Hf Te Hf Te Te Hf Te Hf Hf Hf Te Hf Te Te Hf Te Hf Hf Hf Te Hf Te Te Hf Te Hf Hf Hf Te Hf Te Te Hf Te Hf Hf Hf Te Hf Te Te Hf Te Hf Hf Hf Te Hf Te Te Hf Te Hf Hf Hf Te Hf Te Te Hf Te Hf Hf Hf Te Hf Te Te Hf Te Hf Hf Hf Te Hf Te", "substrate_atoms": 105, "positions_from_the_learned_potential_A": [[-4.05, 17.9, 6.67], [-2.01, 15.95, 6.7], [-8.12, 13.86, 7.08], [-4.04, 15.64, 8.64], [-4.05, 18.59, 9.3], [-2.0, 16.36, 9.64], [-8.13, 12.81, 11.34], [-4.07, 15.79, 11.77], [-4.07, 18.76, 12.2], [-4.06, 20.53, 13.75], [-7.96, 13.22, 14.41], [-3.86, 16.34, 14.78], [-3.65, 17.88, 16.67], [-5.65, 15.91, 16.74], [-7.83, 14.52, 17.24], [-2.02, 12.75, 6.67], [0.02, 10.8, 6.7], [0.01, 13.86, 7.08], [-2.0, 10.49, 8.64], [-2.02, 13.44, 9.3], [0.03, 11.21, 9.64], [-0.0, 12.81, 11.34], [-2.03, 10.64, 11.77], [-2.03, 13.61, 12.2], [-1.91, 15.28, 13.93], [-0.14, 13.11, 14.33], [-2.18, 10.96, 14.62], [-2.42, 12.39, 16.55], [-4.13, 10.09, 16.59], [-0.35, 12.96, 17.52], [-6.08, 12.75, 6.67], [-4.04, 10.8, 6.7], [-4.05, 13.86, 7.08], [-6.07, 10.49, 8.64], [-6.08, 13.44, 9.3], [-4.04, 11.21, 9.64], [-4.07, 12.81, 11.34], [-6.1, 10.64, 11.77], [-6.1, 13.61, 12.2], [-5.9, 15.36, 13.83], [-4.06, 13.23, 14.45], [-6.12, 11.17, 14.97], [-5.81, 12.91, 16.72], [-1.83, 15.6, 16.92], [-3.83, 13.9, 17.73], [0.02, 7.6, 6.67], [2.06, 5.65, 6.7], [2.05, 8.71, 7.08], [0.03, 5.34, 8.64], [0.01, 8.29, 9.3], [2.06, 6.05, 9.64], [2.03, 7.66, 11.34], [0.0, 5.49, 11.77], [0.0, 8.46, 12.2], [-0.06, 10.17, 13.8], [1.98, 7.93, 14.35], [0.01, 5.73, 14.8], [0.09, 7.34, 16.49], [-2.17, 5.23, 16.75], [1.95, 8.53, 17.43], [-4.05, 7.6, 6.67], [-2.01, 5.65, 6.7], [-2.02, 8.71, 7.08], [2.06, 10.49, 8.64], [-4.05, 8.29, 9.3], [-2.0, 6.05, 9.64], [-2.03, 7.66, 11.34], [2.03, 10.64, 11.77], [-4.07, 8.46, 12.2], [-4.26, 10.17, 13.8], [-2.07, 7.84, 14.18], [2.01, 10.95, 14.64], [-4.41, 7.37, 16.39], [-0.23, 10.28, 16.5], [-2.18, 8.02, 16.88], [2.05, 2.45, 6.67], [-6.07, 15.95, 6.7], [4.08, 3.55, 7.08], [-8.1, 15.64, 8.64], [2.05, 3.13, 9.3], [-6.07, 16.36, 9.64], [-6.1, 17.96, 11.34], [-8.13, 15.79, 11.77], [2.03, 3.31, 12.2], [2.0, 4.92, 13.9], [-6.14, 18.25, 14.26], [-8.02, 15.99, 14.82], [1.95, 1.77, 16.86], [5.83, 5.16, 16.44], [-6.21, 18.62, 17.06], [4.08, 7.6, 6.67], [0.02, 0.5, 6.7], [0.01, 3.55, 7.08], [4.1, 5.34, 8.64], [-2.02, 3.13, 9.3], [0.03, 0.9, 9.64], [-0.0, 2.51, 11.34], [4.07, 5.49, 11.77], [-2.03, 3.31, 12.2], [-2.02, 4.91, 13.9], [0.02, 2.79, 14.39], [3.96, 5.92, 14.71], [4.01, 7.56, 16.52], [1.91, 5.02, 16.85], [-0.01, 2.94, 17.6], [-5.12, 15.08, 31.73], [-7.92, 14.34, 31.28], [-7.48, 11.53, 30.98], [-3.05, 14.68, 29.66], [-9.3, 15.74, 29.13], [-2.94, 17.84, 28.76], [-4.62, 15.8, 27.47], [-4.18, 13.02, 26.81], [-7.03, 12.23, 26.67], [-3.43, 14.11, 24.23], [-6.28, 13.31, 24.09], [-2.99, 17.73, 23.48], [-4.7, 15.7, 22.18], [-7.71, 14.71, 21.71], [-7.49, 11.69, 21.25], [-3.08, 14.78, 20.02], [-6.01, 14.0, 19.32], [-2.79, 18.32, 19.11], [-1.87, 13.02, 31.73], [-4.67, 12.28, 31.28], [-4.23, 9.47, 30.98], [0.2, 12.62, 29.66], [-6.05, 13.68, 29.13], [-5.78, 10.63, 28.76], [-1.37, 13.74, 27.47], [-0.93, 10.96, 26.81], [-3.78, 10.16, 26.67], [-0.18, 12.05, 24.23], [-3.03, 11.25, 24.09], [-5.85, 10.54, 23.4], [-1.43, 13.64, 22.14], [-4.43, 12.66, 21.7], [-4.09, 9.61, 21.29], [0.32, 12.78, 19.95], [-2.45, 12.09, 19.19], [-5.45, 11.19, 19.26], [1.39, 10.96, 31.73], [-1.41, 10.22, 31.28], [-0.98, 7.41, 30.98], [-2.65, 5.41, 29.66], [-2.8, 11.62, 29.13], [-2.53, 8.57, 28.76], [-4.21, 6.53, 27.47], [2.32, 8.9, 26.81], [-0.53, 8.1, 26.67], [-3.02, 4.83, 24.23], [0.22, 9.19, 24.09], [-2.59, 8.48, 23.49], [1.84, 11.59, 22.15], [-1.15, 10.64, 21.72], [-0.89, 7.6, 21.35], [-2.48, 5.54, 20.04], [0.87, 9.92, 19.48], [-2.06, 9.19, 19.2], [-1.46, 3.75, 31.73], [1.84, 8.16, 31.28], [2.27, 5.35, 30.98], [0.61, 3.35, 29.66], [0.46, 9.56, 29.13], [0.72, 6.51, 28.76], [-0.96, 4.47, 27.47], [-0.52, 1.69, 26.81], [2.72, 6.04, 26.67], [0.23, 2.77, 24.23], [3.48, 7.13, 24.09], [0.67, 6.41, 23.48], [-0.97, 4.36, 22.19], [2.14, 8.51, 21.73], [2.34, 5.46, 21.31], [0.66, 3.47, 19.98], [3.92, 7.87, 19.18], [0.99, 7.03, 19.28], [1.79, 1.69, 31.73], [5.09, 6.1, 31.28], [-4.64, 18.74, 30.98], [-6.3, 16.74, 29.66], [3.71, 7.5, 29.13], [3.97, 4.45, 28.76], [2.29, 2.41, 27.47], [-7.44, 15.08, 26.81], [-4.19, 19.44, 26.67], [-6.68, 16.17, 24.23], [-9.53, 15.38, 24.09], [3.91, 4.35, 23.47], [2.22, 2.31, 22.13], [-0.75, 1.33, 21.72], [-4.57, 18.85, 21.33], [-6.2, 16.84, 19.98], [-8.95, 16.16, 19.25], [4.34, 4.98, 19.27]], "relaxed_positions_A": [[-4.05, 17.9, 6.67], [-2.01, 15.95, 6.7], [-8.12, 13.86, 7.08], [-4.04, 15.64, 8.64], [-4.05, 18.59, 9.3], [-2.0, 16.36, 9.64], [-8.13, 12.81, 11.34], [-4.07, 15.79, 11.77], [-4.07, 18.76, 12.2], [-4.07, 20.49, 13.77], [-7.96, 13.2, 14.46], [-3.84, 16.31, 14.83], [-3.64, 17.84, 16.71], [-5.67, 15.83, 16.72], [-7.89, 14.53, 17.23], [-2.02, 12.75, 6.67], [0.02, 10.8, 6.7], [0.01, 13.86, 7.08], [-2.0, 10.49, 8.64], [-2.02, 13.44, 9.3], [0.03, 11.21, 9.64], [0.0, 12.81, 11.34], [-2.03, 10.64, 11.77], [-2.03, 13.61, 12.2], [-1.94, 15.24, 13.96], [-0.12, 13.12, 14.37], [-2.18, 10.97, 14.62], [-2.37, 12.42, 16.58], [-4.12, 10.13, 16.63], [-0.31, 13.08, 17.56], [-6.08, 12.75, 6.67], [-4.04, 10.8, 6.7], [-4.05, 13.86, 7.08], [-6.07, 10.49, 8.64], [-6.08, 13.44, 9.3], [-4.04, 11.21, 9.64], [-4.07, 12.81, 11.34], [-6.1, 10.64, 11.77], [-6.1, 13.61, 12.2], [-5.88, 15.36, 13.83], [-4.06, 13.18, 14.47], [-6.13, 11.13, 14.98], [-5.9, 12.88, 16.7], [-1.84, 15.58, 17.02], [-3.91, 13.83, 17.75], [0.02, 7.6, 6.67], [2.06, 5.65, 6.7], [2.05, 8.71, 7.08], [0.03, 5.34, 8.64], [0.01, 8.29, 9.3], [2.06, 6.05, 9.64], [2.03, 7.66, 11.34], [0.0, 5.49, 11.77], [0.0, 8.46, 12.2], [-0.08, 10.17, 13.8], [1.97, 7.91, 14.41], [-0.02, 5.71, 14.82], [0.07, 7.31, 16.53], [-2.21, 5.18, 16.75], [1.92, 8.56, 17.44], [-4.05, 7.6, 6.67], [-2.01, 5.65, 6.7], [-2.02, 8.71, 7.08], [2.06, 10.49, 8.64], [-4.05, 8.29, 9.3], [-2.0, 6.05, 9.64], [-2.03, 7.66, 11.34], [2.03, 10.64, 11.77], [-4.07, 8.46, 12.2], [-4.25, 10.15, 13.8], [-2.05, 7.84, 14.23], [2.02, 10.93, 14.63], [-4.42, 7.34, 16.4], [-0.27, 10.28, 16.53], [-2.2, 8.07, 16.93], [2.05, 2.45, 6.67], [-6.07, 15.95, 6.7], [4.08, 3.55, 7.08], [-8.1, 15.64, 8.64], [2.05, 3.13, 9.3], [-6.07, 16.36, 9.64], [-6.1, 17.96, 11.34], [-8.13, 15.79, 11.77], [2.03, 3.31, 12.2], [1.98, 4.86, 13.95], [-6.12, 18.23, 14.32], [-8.03, 15.96, 14.83], [1.93, 1.8, 16.84], [5.83, 5.14, 16.49], [-6.18, 18.59, 17.12], [4.08, 7.6, 6.67], [0.02, 0.5, 6.7], [0.01, 3.55, 7.08], [4.1, 5.34, 8.64], [-2.02, 3.13, 9.3], [0.03, 0.9, 9.64], [0.0, 2.51, 11.34], [4.07, 5.49, 11.77], [-2.03, 3.31, 12.2], [-2.02, 4.9, 13.87], [0.01, 2.77, 14.44], [3.96, 5.88, 14.69], [3.98, 7.5, 16.52], [1.94, 5.0, 16.93], [-0.01, 2.95, 17.61], [-5.14, 15.11, 31.77], [-7.94, 14.37, 31.32], [-7.5, 11.56, 31.02], [-3.07, 14.71, 29.7], [-9.32, 15.77, 29.18], [-2.96, 17.87, 28.8], [-4.64, 15.83, 27.51], [-4.2, 13.05, 26.85], [-7.05, 12.25, 26.71], [-3.45, 14.13, 24.27], [-6.3, 13.34, 24.13], [-3.0, 17.75, 23.51], [-4.72, 15.72, 22.21], [-7.76, 14.76, 21.74], [-7.53, 11.7, 21.25], [-3.11, 14.77, 20.05], [-6.08, 14.08, 19.36], [-2.83, 18.36, 19.15], [-1.89, 13.05, 31.77], [-4.69, 12.31, 31.32], [-4.25, 9.5, 31.02], [0.18, 12.65, 29.7], [-6.07, 13.71, 29.18], [-5.8, 10.66, 28.8], [-1.39, 13.77, 27.51], [-0.95, 10.99, 26.85], [-3.8, 10.19, 26.71], [-0.2, 12.07, 24.27], [-3.05, 11.28, 24.13], [-5.89, 10.58, 23.44], [-1.44, 13.68, 22.17], [-4.45, 12.69, 21.75], [-4.14, 9.64, 21.35], [0.32, 12.81, 20.03], [-2.38, 12.1, 19.19], [-5.43, 11.28, 19.28], [1.37, 10.99, 31.77], [-1.43, 10.25, 31.32], [-1.0, 7.44, 31.02], [-2.67, 5.44, 29.7], [-2.81, 11.65, 29.18], [-2.55, 8.6, 28.8], [-4.23, 6.56, 27.51], [2.3, 8.93, 26.85], [-0.55, 8.13, 26.71], [-3.04, 4.86, 24.27], [0.2, 9.22, 24.13], [-2.61, 8.51, 23.53], [1.85, 11.63, 22.19], [-1.16, 10.66, 21.76], [-0.93, 7.59, 21.39], [-2.52, 5.54, 20.07], [0.78, 9.97, 19.52], [-2.12, 9.21, 19.26], [-1.48, 3.78, 31.77], [1.82, 8.19, 31.32], [2.25, 5.38, 31.02], [0.59, 3.38, 29.7], [0.44, 9.59, 29.18], [0.7, 6.54, 28.8], [-0.98, 4.5, 27.51], [-0.54, 1.72, 26.85], [2.7, 6.07, 26.71], [0.21, 2.8, 24.27], [3.46, 7.16, 24.13], [0.66, 6.44, 23.51], [-1.0, 4.4, 22.23], [2.11, 8.55, 21.75], [2.29, 5.48, 21.33], [0.61, 3.49, 20.02], [3.89, 7.89, 19.19], [0.95, 7.06, 19.29], [1.77, 1.72, 31.77], [5.07, 6.13, 31.32], [-4.66, 18.77, 31.02], [-6.32, 16.77, 29.7], [3.69, 7.53, 29.18], [3.95, 4.47, 28.8], [2.27, 2.44, 27.51], [-7.46, 15.11, 26.85], [-4.21, 19.46, 26.71], [-6.7, 16.19, 24.27], [-9.55, 15.4, 24.13], [3.87, 4.38, 23.52], [2.2, 2.35, 22.17], [-0.78, 1.36, 21.75], [-4.61, 18.86, 21.4], [-6.22, 16.87, 20.03], [-8.95, 16.21, 19.29], [4.34, 5.0, 19.32]], "largest_force_eV_per_A": 0.035}, "notes_on_the_results": {"warnings": ["The joined cell has rearranged, moving an atom of Ni in ThNi₂ by 1.3 Å, and another search could end elsewhere."]}, "run_times": ["structure search with the learned potential PET-MAD and D3 (195 atoms): 248 s on 16 vCPUs (AMD EPYC).", "r²SCAN+rVV10 relaxation of a slab in our DFT code, 3 runs (90 to 195 atoms): 135 to 1,958 s each on 16 vCPUs (AMD EPYC).", "r²SCAN+rVV10 single point of a slab in our DFT code (195 atoms): 505 s on 60 vCPUs (Intel Xeon).", "r²SCAN+rVV10 single point of a slab in our DFT code, 2 runs (90 to 105 atoms): 53 to 279 s each on 16 vCPUs (AMD EPYC)."]}